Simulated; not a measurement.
{"formula": "KGdGeS4", "space_group": "P2_1", "property": "band gap and magnetic moments under pressure", "method": {"name": "r²SCAN+rVV10, from cells of slightly less and more volume with the shape and atoms relaxed, at 0 K", "program": "dft", "known_error": "In our tests of r²SCAN on nine mostly stiff crystals without moments, the gap's dE/d ln V was on average 1.0 eV from the measured one and its dE/dP 7 meV per GPa, though a soft crystal's error per GPa can be many times that, and those tests say nothing of a magnet's slopes."}, "notes": ["The remaining notes are on the crystal's structure and ground state.", "The gap in r²SCAN+rVV10 is typically 20 to 30% too narrow, by our tests.", "r²SCAN+rVV10 can choose the wrong magnetic order, or give one to a crystal that really has none."], "caution": "Some of these results are doubtful; see the notes after them.", "values": {"gap_slope_with_pressure_meV_per_GPa": -47.8, "gap_slope_with_log_volume_eV": 1.31, "least_direct_gap_slope_with_log_volume_eV": 0.39, "log_moment_slope_with_log_volume": 0.0, "hydrostatic_bulk_modulus_GPa": 27.5}, "structure": {"cell": {"a": 6.497, "b": 6.655, "c": 8.528, "beta": 107.82}, "sites": [["K", "2a", 0.2378, 0, 0.437], ["Gd", "2a", 0.2701, 0.0151, 0.9472], ["Ge", "2a", 0.2788, 0.4811, 0.1794], ["S", "2a", 0.0785, 0.4787, 0.3428], ["S", "2a", 0.0707, 0.4206, 0.9252], ["S", "2a", 0.4726, 0.7418, 0.7749], ["S", "2a", 0.4847, 0.7519, 0.2085]], "relaxed_in": "r²SCAN+rVV10", "starting_structure": "a calculated one from the Materials Project"}, "ground_state": {"method": "r²SCAN+rVV10", "program": "dft", "energy_above_hull_meV_per_atom": 0, "band_gap_eV": 2.72, "magnetic_order": "antiferromagnetic", "kind_of_order_is_decided_in_this_method": false}, "notes_on_the_results": {"notes": ["With 2% less and more volume (steps of 0.02 in ln V), and the shape and atoms relaxed, in the same magnetic order, the pressure changes by +0.58 and −0.52 GPa, which is a bulk modulus of 27.5 GPa. Each 1% of volume changes a by 0.22%, b by 0.27% and c by 0.44%, and the angles too.", "The r²SCAN+rVV10 gap changes by −29 meV when squeezed and by +23 meV when stretched, so dE/d ln V is 1.31 eV and dE/dP is −47.8 meV per GPa.", "The least direct gap changes by −10 meV when squeezed and by +6 meV when stretched, so its dE/d ln V is 0.39 eV and its dE/dP is −14.2 meV per GPa.", "The integral of the spin density's size, which is 1.03 μB per atom, changes by −0.01% when squeezed and by +0.01% when stretched, so d ln m/d ln V is 0.00.", "A slope of under 1 eV in the volume is within the method's error, so even its sign is unsure.", "The remaining notes are on the crystal's structure and ground state.", "The magnetic order is undecided, since the lowest states are too close to rank with confidence.", "The gap depends on the order: in r²SCAN+rVV10 and on the same k-points, another state, with a net moment of 7.0 μB per formula unit, has a gap that is 0.08 eV narrower."]}, "run_times": {"this_property": ["r²SCAN+rVV10 relaxation in a fixed cell, 7 runs (14 atoms, 120 k-points, spin-polarised): from 61 s (1 step) to 2.5 min (5 steps) on 16 vCPUs (AMD EPYC), summing to 13 min.", "r²SCAN+rVV10 single point with band energies, 3 runs (14 atoms, 120 k-points, bands at 68 k-points, spin-polarised): 47 to 54 s each on 16 vCPUs (AMD EPYC), summing to 2.5 min.", "Together these used 4.1 vCPU-hours."]}}